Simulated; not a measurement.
{"formula": "Ni5GeSb", "space_group": "P4/mmm", "property": "Mössbauer parameters", "of": {"nucleus": "121Sb"}, "method": {"name": "r²SCAN", "program": "dft", "known_error": "In our tests its isomer shifts missed 16 measured ones by 0.5 mm/s on average, and its quadrupole couplings missed 83 measured ones of various elements, three of them Sb's, by 10% in the median."}, "notes": ["The parameters are for atoms at rest. Velocities are for the γ ray of 37.13 keV. The coupling is eQVzz, for the ground level's tabulated quadrupole moment Q of −543 mb (Stone, IAEA, INDC(NDS)-0833, 2021).", "The isomer shift is against InSb, from the density at the nucleus by a straight line that is fitted to the measured shifts of 16 sites. In our tests that line put InSb itself at +0.47 mm/s, and not at zero. How well it ranks similar crystals hasn't been tested.", "Spin–orbit coupling is left out, which can move the gradients at and beside Sb. In our tests it moved some heavy elements' by next to nothing, and Bi's in Bi₂Se₃ by over half."], "values": {"sites": {"Sb": {"isomer_shift_mm_per_s": 3.43, "quadrupole_coupling_mm_per_s": 0.71, "Vzz_1e21_V_per_m2": -1.63, "asymmetry": 0, "Vzz_axis": "along c"}}}, "structure": {"cell": {"a": 3.744, "c": 6.376}, "sites": [["Ni", "1a", 0, 0, 0], ["Ni", "4i", 0, 0.5, 0.2807], ["Ge", "1b", 0, 0, 0.5], ["Sb", "1c", 0.5, 0.5, 0]], "relaxed_in": "r²SCAN", "starting_structure": "a calculated one from the Alexandria database"}, "ground_state": {"method": "r²SCAN", "program": "dft", "energy_above_hull_meV_per_atom": 63, "magnetic_order": "none"}, "notes_on_the_results": {"notes": ["By Löwdin's projections, Sb's valence shell holds 1.58 s and 3.68 p electrons, of which the p orbital along the axis of Vzz holds 1.24 electrons, and the two across it 1.22 each on average. These counts move charge from anions to cations, so they compare only between sites with like neighbours, and to about 0.03 electron. In our tests an imbalance of under 0.2 electron followed the gradient poorly. In a few test crystals an s electron was worth about −19 mm/s of shift, and a p electron +1."]}, "run_times": {"this_property": ["r²SCAN single point with electric field gradients (7 atoms, 4,356 k-points): 12 s on 16 vCPUs (AMD EPYC).", "r²SCAN single point with electric field gradients (7 atoms, 2,016 k-points): 21 s on 4 vCPUs (Intel Xeon).", "r²SCAN single point (7 atoms, 968 k-points): 17 s on 4 vCPUs (Intel Xeon).", "Together these used 5.7 vCPU-minutes."]}}